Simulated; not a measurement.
{"formula": "CoRh5", "space_group": "P2/m", "property": "orbital make-up of the electronic states", "method": {"name": "r²SCAN, with Löwdin's projections of the states", "program": "our DFT code", "known_error": "In our tests on 61 crystals, our DFT code and VASP agreed within 0.05 eV on a centre and 1 point on a share nine times in ten, but another choice of orbitals often changes a share by 10 to 60% of itself, and typically moves a centre by 0.1 eV, or by 0.3 for an early metal's d and 0.7 for a metal's p."}, "notes": ["Our DFT code projects the states on free atoms' orbitals, made orthogonal by Löwdin's method, and our own script averages over energy, so counts and shares are approximate.", "A shell's centre is the mean energy of the middle 80% of its filled states, over all its element's atoms, and its marks are the means around their 10% and 90% points. Its count includes its share of the bonds, so a formally empty shell has one too.", "Energies are from the Fermi level, and states are counted down to −12 eV. A shell may have gaps between its marks, so its centre is a mean and needn't be a level. Weight in a distant band can pull a mark far out, and the centre too.", "Densities of states are of both spins, and are converged to about 5%, except beside narrow peaks and in dips. Those at the Fermi level are averaged over about 0.1 eV, so beside a steep edge they take in its tail.", "The rest of the states lies in shells that aren't named, such as most elements' outer s, or in no orbital, as between the atoms. Most metals' empty p shells aren't projected on, so their neighbours' counts and shares take in part of that weight.", "The remaining notes are on the crystal's structure and ground state.", "r²SCAN puts the magnetic metals Cr, Fe and Co too low in energy beside many of their compounds, so one that has been made can seem unstable, most of all where that element is among its competing phases.", "r²SCAN can give a metal moments that are too large, or that the real one lacks, and can choose the wrong order."], "structure": {"cell": {"a": 4.61, "b": 2.672, "c": 6.514, "beta": 90.21}, "sites": [["Co", "1a", 0, 0, 0], ["Rh", "1e", 0.5, 0.5, 0], ["Rh", "2m", 0.3326, 0, 0.6695], ["Rh", "2n", 0.1638, 0.5, 0.3265]], "relaxed_in": "r²SCAN", "starting_structure": "a calculated one from the Alexandria database"}, "values": {"filled_shells": {"Co 3d": {"electrons_per_atom": 7.6, "centre_eV": -2.89, "lower_mark_eV": -5.0, "upper_mark_eV": -0.7}, "Rh 4d": {"electrons_per_atom": 8.2, "centre_eV": -3.08, "lower_mark_eV": -5.5, "upper_mark_eV": -0.7}}, "states_at_the_fermi_level_per_eV_per_atom": 1.11, "mean_states_per_eV_per_atom_in_ranges_from_the_fermi_level": {"−1.5 to 0 eV": 1.33, "−0.3 to 0 eV": 1.11, "0 to 0.3 eV": 1.17, "0 to 1.5 eV": 1.08}, "shares_at_the_fermi_level_percent": {"Rh 4d": 77, "Co 3d": 17, "the rest": 6}, "states_at_the_fermi_level_per_eV_per_atom_of_its_element": {"Co 3d": 1.14, "Rh 4d": 1.03}}, "ground_state": {"method": "r²SCAN", "program": "our DFT code", "energy_above_hull_meV_per_atom": 30, "magnetic_order": "antiferromagnetic"}, "notes_on_the_results": {"notes": ["Within 1.5 eV of the Fermi level the density of states, per eV and atom and averaged over about 0.1 eV, is highest (1.54) at +0.60 eV. Within 1.5 eV of the Fermi level it is lowest (0.28) at the upper end of that range."]}, "run_times": {"this_property": ["Our DFT code, r²SCAN single point with density of states (12 atoms, 312 k-points, 1,680-point k-mesh for the density of states, spin-polarised): 1.9 min on 16 vCPUs (Intel Xeon)."]}}